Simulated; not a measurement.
{"formula": "BiTeS", "space_group": "C2/m", "property": "electric field gradients and quadrupole couplings", "method": {"name": "r²SCAN+rVV10", "program": "dft", "known_error": "In our tests on 74 crystals, 83 quadrupole couplings of various elements lay typically 10% from the measured ones, and within 25% four times in five, though small ones can be far off."}, "notes": ["The gradients are for atoms at rest. Vzz is the tensor's principal value of largest size. A coupling is the size of eQVzz/h, for the isotope's tabulated quadrupole moment Q (Stone, IAEA, INDC(NDS)-0833, 2021, and for Bi arXiv:2503.19488). The gradients are calculated with harder PAW data than usual, which can change the gradients at elements other than Bi by about a tenth.", "Spin–orbit coupling is left out, which can move the gradients at and beside Bi and Te. In our tests it moved some heavy elements' by next to nothing, and Bi's in Bi₂Se₃ by over half."], "caution": "Some of these results are doubtful; see the notes after them.", "structure": {"cell": {"a": 15.27, "b": 4.266, "c": 5.858, "beta": 107}, "sites": [["Bi", "4i", 0.161, 0, 0.2552], ["Te", "4i", 0.4886, 0, 0.7267], ["S", "4i", 0.214, 0, 0.7156]], "relaxed_in": "r²SCAN+rVV10", "starting_structure": "a calculated one from the Alexandria database"}, "values": {"sites": {"Bi": {"Vzz_1e21_V_per_m2": -15.5, "asymmetry": 0.28, "Vzz_axis": "towards a neighbouring S", "isotope": "209Bi", "quadrupole_coupling_size_MHz": 158, "highest_NQR_line_MHz": 26.2}, "Te": {"Vzz_1e21_V_per_m2": 62.2, "asymmetry": 0.05}, "S": {"Vzz_1e21_V_per_m2": 6.86, "asymmetry": 0.47, "isotope": "33S", "quadrupole_coupling_size_MHz": 11.5, "highest_NQR_line_MHz": 5.97}}}, "ground_state": {"method": "r²SCAN+rVV10", "program": "dft", "energy_above_hull_meV_per_atom": 53, "magnetic_order": "none"}, "notes_on_the_results": {"notes": ["By Löwdin's projections, Bi's p orbital along the axis of Vzz holds 0.77 electrons, and the two across it 0.78 each on average. These counts move charge from anions to cations, so they compare only between sites with like neighbours, and to about 0.03 electron. In our tests an imbalance of under 0.2 electron followed the gradient poorly.", "At Te and S, a coarser mesh of k-points may change the gradient by up to a quarter, or by 0.04 × 10²¹ V/m² where it is small.", "The remaining notes are on the crystal's structure and ground state.", "The ground state's bands, in r²SCAN+rVV10, touch or overlap only slightly, and that functional can close a real gap.", "Spin–orbit coupling takes the ground state's density of states at the Fermi level from 0.05 to 0.07 per eV per atom."]}, "run_times": {"this_property": ["r²SCAN+rVV10 single point with electric field gradients, 2 runs (6 atoms, 800 eV cutoff): 37 s (1,125 k-points) and 56 s (2,520 k-points) on 16 vCPUs (AMD EPYC).", "r²SCAN+rVV10 single point (6 atoms, 540 k-points): 9 s on 16 vCPUs (AMD EPYC).", "Together these used 27 vCPU-minutes."]}}